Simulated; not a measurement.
{"formula": "RuAgP", "space_group": "P4/nmm", "property": "electric field gradients and quadrupole couplings", "method": {"name": "r²SCAN", "program": "dft", "known_error": "In our tests on 74 crystals, 83 quadrupole couplings of various elements lay typically 10% from the measured ones, and within 25% four times in five, though small ones can be far off."}, "notes": ["The gradients are for atoms at rest. Vzz is the tensor's principal value of largest size. A coupling is the size of eQVzz/h, for the isotope's tabulated quadrupole moment Q (Stone, IAEA, INDC(NDS)-0833, 2021)."], "caution": "Some of these results are doubtful; see the notes after them.", "structure": {"origin_choice": 2, "cell": {"a": 3.989, "c": 5.909}, "sites": [["Ru", "2a", 0.75, 0.25, 0], ["Ag", "2c", 0.25, 0.25, 0.3804], ["P", "2c", 0.25, 0.25, 0.7968]], "relaxed_in": "r²SCAN", "starting_structure": "a calculated one from the Alexandria database"}, "values": {"sites": {"Ru": {"Vzz_1e21_V_per_m2": 2.81, "asymmetry": 0.0, "Vzz_axis": "along c", "isotope": "101Ru", "quadrupole_coupling_size_MHz": 31.3, "highest_NQR_line_MHz": 9.38}, "Ag": {"Vzz_1e21_V_per_m2": -10.3, "asymmetry": 0.0}, "P": {"Vzz_1e21_V_per_m2": -2.07, "asymmetry": 0.0}}}, "ground_state": {"method": "r²SCAN", "program": "dft", "energy_above_hull_meV_per_atom": 64, "magnetic_order": "none"}, "notes_on_the_results": {"notes": ["By Löwdin's projections, Ru's d orbitals hold 7.58 electrons, and dxy + dx²−y² − (dxz + dyz)/2 − dz² is −0.31, with z along the axis of Vzz. These counts move charge from anions to cations, so they compare only between sites with like neighbours, and to about 0.03 electron. A positive imbalance makes Vzz more positive, but uneven p orbitals, which aren't counted, often outweigh it.", "At Ag and P, a coarser mesh of k-points may change the gradient by up to a quarter, or by 0.04 × 10²¹ V/m² where it is small."]}, "run_times": {"this_property": ["r²SCAN single point with electric field gradients (6 atoms, 4,050 k-points): 8 s on 16 vCPUs (AMD EPYC).", "r²SCAN single point with electric field gradients (6 atoms, 1,936 k-points): 16 s on 4 vCPUs (AMD EPYC).", "r²SCAN single point (6 atoms, 972 k-points): 15 s on 4 vCPUs (AMD EPYC).", "Together these used 4.2 vCPU-minutes."]}}